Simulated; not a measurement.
{"formula": "K3Na2HgF9", "space_group": "P-3m1", "property": "band gap", "method": {"name": "HSE06, without phonons or spin–orbit coupling", "program": "dft", "known_error": "We have no test on such magnets, and in our tests on 44 magnetic insulators of 3d metals HSE06 missed the measured gap by 0.7 eV on average."}, "notes": ["The least direct gap is taken within one spin.", "HSE06 with spin–orbit coupling isn't set up here for magnets.", "Spin–orbit coupling, which is left out, may change this gap.", "The remaining notes are on the crystal's structure and ground state.", "r²SCAN can choose the wrong magnetic order, or give one to a crystal that really has none."], "caution": "The crystal's structure or ground state is in some doubt; see the notes after the results.", "values": {"band_gap_eV": 0.78, "gap_type": "indirect, but nearly direct", "valence_top_at": "A", "conduction_bottom_at": "L", "least_direct_gap_eV": 0.81, "least_direct_gap_at": "L", "band_gap_with_spin_orbit_eV": null, "sizes_of_the_largest_moments_within_atomic_spheres_μB": {"Hg": 0.59, "F": 0.23}}, "structure": {"cell": {"a": 6.09, "c": 7.603}, "sites": [["K", "1a", 0, 0, 0], ["K", "2d", "1/3", "2/3", 0.2561], ["Na", "2d", "1/3", "2/3", 0.8348], ["Hg", "1b", 0, 0, 0.5], ["F", "3e", 0.5, 0, 0], ["F", "6i", 0.1573, 0.8427, 0.6655]], "relaxed_in": "r²SCAN", "starting_structure": "a calculated one from the Alexandria database"}, "ground_state": {"method": "r²SCAN", "program": "dft", "energy_above_hull_meV_per_atom": 40, "band_gap_eV": 0.05, "band_gap_with_spin_orbit_eV": 0.0, "magnetic_order": "ferromagnetic", "kind_of_order_is_decided_in_this_method": false}, "notes_on_the_results": {"notes": ["Both edges belong to the minority spin.", "The remaining notes are on the crystal's structure and ground state.", "The magnetic order is undecided, since the lowest states are too close to rank with confidence.", "The Hg ions lie on a symmetry axis and, by a rough count from the net moment, may have their d level partly filled. Uniform strains that split it led to no clearly lower state, but no run started from a Jahn–Teller distortion that alternates from ion to ion. So r²SCAN could have missed a gap that needs such a distortion, or an order of the orbitals or charges."]}, "run_times": {"this_property": ["HSE06 single point with band energies, 2 runs (15 atoms, 36 k-points, spin-polarised): 76 s (bands at 6 k-points) and 87 s (bands at 4 k-points) on 16 vCPUs (Intel Xeon)."]}}